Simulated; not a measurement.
{"formula": "Sr3Mg7Au4", "space_group": "C2/m", "property": "Mössbauer parameters", "of": {"nucleus": "197Au"}, "method": {"name": "r²SCAN", "program": "dft", "known_error": "Those of linear gold(I) were 11 to 38% too small, and those of square-planar gold(III) up to 1.9 mm/s off, most of all where the measured one is near zero."}, "notes": ["Spin–orbit coupling is left out, which can move the gradients at and beside Au. In our tests it moved some heavy elements' by next to nothing, and Bi's in Bi₂Se₃ by over half.", "The line was fitted to shifts from −1.47 to +2.45 mm/s, so one outside that range may be further off."], "structure": {"cell": {"a": 17.163, "b": 4.523, "c": 10.673, "beta": 124.2}, "sites": [["Sr", "2a", 0, 0, 0], ["Sr", "4i", 0.3073, 0, 0.2939], ["Mg", "2c", 0, 0, 0.5], ["Mg", "4i", 0.1664, 0, 0.4282], ["Mg", "4i", 0.3192, 0, 0.9823], ["Mg", "4i", 0.49, 0, 0.7065], ["Au", "4i", 0.1131, 0, 0.8272], ["Au", "4i", 0.3366, 0, 0.7273]], "relaxed_in": "r²SCAN", "starting_structure": "a calculated one from the Alexandria database"}, "values": {"sites": {"Au1": {"isomer_shift_mm_per_s": null, "quadrupole_splitting_mm_per_s": 2.08, "Vzz_1e21_V_per_m2": 19.5, "asymmetry": 0.15, "Vzz_axis": "at 80° to its shortest bond (to Mg)"}, "Au2": {"isomer_shift_mm_per_s": null, "quadrupole_splitting_mm_per_s": -1.38, "Vzz_1e21_V_per_m2": -12.9, "asymmetry": 0.22, "Vzz_axis": "towards a neighbouring Mg"}}}, "ground_state": {"method": "r²SCAN", "program": "dft", "energy_above_hull_meV_per_atom": 29, "magnetic_order": "none"}, "notes_on_the_results": {"notes": ["The parameters are for atoms at rest. Velocities are for the γ ray of 77.3 keV. The splitting has the sign of eQVzz, for the ground level's tabulated quadrupole moment Q of +547 mb (Stone, IAEA, INDC(NDS)-0833, 2021). A site's number counts its element's sites in the structure's order.", "At Au1 the isomer shift comes out as +5.90 mm/s.", "At Au2 the isomer shift comes out as +6.08 mm/s.", "By Löwdin's projections in the DFT code, Au1's d orbitals hold 9.78 electrons, and dxy + dx²−y² − (dxz + dyz)/2 − dz² is 0.00, with z along the axis of Vzz; Au2's d orbitals hold 9.77 electrons, and dxy + dx²−y² − (dxz + dyz)/2 − dz² is 0.00, with z along the axis of Vzz. These counts move charge from anions to cations, so they compare only between sites with like neighbours, and to about 0.03 electron. A positive imbalance makes Vzz more positive, but uneven p orbitals, which aren't counted, often outweigh it.", "The isomer shift is against a source in Pt, from the density at the nucleus by a straight line that is fitted to the measured shifts of 12 sites. It misses those by nearly a fifth of their range, so the shift isn't given as a value."]}, "run_times": {"this_property": ["r²SCAN single point with electric field gradients (14 atoms, 576 k-points): 30 s on 16 vCPUs (Intel Xeon).", "r²SCAN single point with electric field gradients on a coarser k-mesh as a check (14 atoms, 288 k-points): 2.1 min on 4 vCPUs (Intel Xeon).", "r²SCAN single point (14 atoms, 288 k-points): 22 s on 16 vCPUs (AMD EPYC).", "Together these used 22 vCPU-minutes."]}}